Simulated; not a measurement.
{"formula": "SrBiCuOSe2", "space_group": "P2_1/m", "property": "lattice thermal conductivity", "of": {"temperature_K": 300}, "method": {"name": "the phonons' Boltzmann equation with three-phonon, four-phonon and isotope scattering, and wave-like tunnelling between branches, on forces from r²SCAN", "program": "The DFT code, phono3py 4.13 and FourPhonon 1.3, with our own scripts for the force constants", "known_error": "In our test of r²SCAN near 300 K on 7 crystals with such strongly damped phonons, it was typically a factor of 1.4 from the measured value, and mostly too low."}, "notes": ["The crystal is taken as perfectly ordered, and any mixing of its elements on one kind of site, as in a solid solution, would usually lower the conductivity, and greatly if their masses differ widely.", "The conductivity is a mean over directions, for the perfect lattice as it is at 0 K, whether or not that survives to this temperature.", "The force constants were fitted to the forces in 118 randomly displaced supercells, with Born charges found by perturbation theory with r²SCAN.", "The strongest bonds set the cubic forces' share, which says little of a loosely held atom.", "The carriers' medians are weighted by the heat that each mode carries, and that of the free path needn't be the product of the other two. These medians follow whichever modes still carry the heat, so more scattering can raise them.", "The carriers' speed along a direction is only its part that way, and the figures that name no direction are of the mean.", "Branches are counted from the lowest at each wavevector.", "The phonons' mesh has 735 wavevectors, and a listed mode's share of the heat is that of all its equivalent wavevectors together. The modes nearest Γ also stand for the longer waves that the mesh misses, so their shares, and those of the lowest frequencies, depend on the mesh. The four-phonon rates are sampled at random, so the lifetime and share of a mode that is scattered mostly that way can be far off.", "Tunnelling between branches is in the conductivity, and is left out of the shares of the heat and of the medians.", "An element's sites are numbered in the order in which the structure lists them.", "Wavevectors q are in the reciprocal axes of the conventional cell.", "The vibrations are calculated without spin–orbit coupling, which can shift them with such heavy atoms.", "The remaining notes are on the crystal's structure and ground state.", "r²SCAN puts Cu's and Ag's filled d levels too high, so such a compound's gap is typically 0.6 to 1.1 eV too narrow, and can close.", "With spin–orbit coupling a gap in r²SCAN is usually too narrow, so it needn't be nearer the real one than the gap without."], "caution": "Some of these results are doubtful; see the notes after them.", "structure": {"cell": {"a": 7.664, "b": 4.055, "c": 9.259, "beta": 113.89}, "sites": [["Sr", "2e", 0.1496, 0.25, 0.4122], ["Bi", "2e", 0.6108, 0.25, 0.2031], ["Cu", "2e", 0.8705, 0.25, 0.9679], ["O", "2e", 0.8295, 0.25, 0.4267], ["Se", "2e", 0.131, 0.25, 0.8724], ["Se", "2e", 0.5878, 0.25, 0.71]], "relaxed_in": "r²SCAN", "starting_structure": "a calculated one from the Open Quantum Materials Database"}, "values": {"conductivity_W_per_m_K": 1.0, "conductivity_by_axis_W_per_m_K": {"a": 0.88, "b": 1.4, "c": 0.71}, "isotopically_pure_conductivity_W_per_m_K": 1.0, "conductivity_in_100_nm_grains_W_per_m_K": 0.84, "conductivity_by_axis_within_one_100_nm_grain_W_per_m_K": {"a": 0.73, "b": 1.2, "c": 0.57}, "frequency_below_which_heat_is_carried_in_100_nm_grains_cm-1": {"50%": 41, "90%": 539}, "percent_of_heat_by_the_lowest_three_branches_in_100_nm_grains": 57, "lattice_thermal_diffusivity_mm2_per_s": 0.57, "isochoric_heat_capacity_MJ_per_m3_K": 1.77, "heat_carriers": {"median_free_path_nm": 12, "median_speed_km_per_s": 1.8, "median_lifetime_ps": 5.9, "percent_of_heat_capacity_that_carries_half_the_heat": 0.81}, "heat_carriers_along_the_best_direction": {"median_speed_km_per_s": 1.3, "median_lifetime_ps": 4.5, "percent_of_heat_capacity_that_carries_half_the_heat": 1.2}, "heat_carriers_along_the_worst_direction": {"median_speed_km_per_s": 1.6, "median_lifetime_ps": 8.4, "percent_of_heat_capacity_that_carries_half_the_heat": 0.19}, "frequency_below_which_heat_is_carried_cm-1": {"50%": 34, "90%": 536}, "percent_of_heat_by_frequency_cm-1": {"0 to 100": 77, "100 to 200": 6, "200 to 300": 1, "300 to 400": 5, "400 to 500": 0, "500 to 600": 12}, "percent_of_heat_by_branch": {"1": 21, "2": 19, "3": 24, "4": 4, "5": 4, "6": 1, "7 to 36": 28}, "modes_that_carry_the_most_heat": [{"branch": 3, "at": "q = (0, 1/15, 0)", "equivalent_wavevectors": 2, "frequency_cm-1": 21, "speed_km_per_s": 3.8, "lifetime_ps": 36, "percent_of_heat": 4.6}, {"branch": 3, "at": "q = (0, 0, 1/7)", "equivalent_wavevectors": 2, "frequency_cm-1": 18, "speed_km_per_s": 3.3, "lifetime_ps": 42, "percent_of_heat": 3.9}, {"branch": 3, "at": "q = (1/7, 0, 0)", "equivalent_wavevectors": 2, "frequency_cm-1": 24, "speed_km_per_s": 3.4, "lifetime_ps": 21, "percent_of_heat": 2.5}, {"branch": 3, "at": "q = (0, 1/15, 1/7)", "equivalent_wavevectors": 4, "frequency_cm-1": 28, "speed_km_per_s": 3.4, "lifetime_ps": 12, "percent_of_heat": 2.0}, {"branch": 3, "at": "q = (1/7, 0, −1/7)", "equivalent_wavevectors": 2, "frequency_cm-1": 26, "speed_km_per_s": 3.7, "lifetime_ps": 14, "percent_of_heat": 1.9}, {"branch": 1, "at": "q = (0, 0, 1/7)", "equivalent_wavevectors": 2, "frequency_cm-1": 10, "speed_km_per_s": 2.2, "lifetime_ps": 44, "percent_of_heat": 1.8}, {"branch": 3, "at": "q = (1/7, 1/15, 0)", "equivalent_wavevectors": 4, "frequency_cm-1": 30, "speed_km_per_s": 3.2, "lifetime_ps": 9.8, "percent_of_heat": 1.7}, {"branch": 2, "at": "q = (0, 1/15, 1/7)", "equivalent_wavevectors": 4, "frequency_cm-1": 17, "speed_km_per_s": 2.1, "lifetime_ps": 21, "percent_of_heat": 1.5}], "heat_capacity_weighted_anharmonic_linewidth_percent_of_frequency": 7.1, "cubic_forces_at_classical_thermal_displacements_percent_of_harmonic": 22, "four_phonon_percent_of_heat_carrying_phonons_scattering": 23, "tunnelling_percent_of_conductivity": 17}, "ground_state": {"method": "r²SCAN", "program": "dft", "energy_above_hull_meV_per_atom": 3, "magnetic_order": "none"}, "notes_on_the_results": {"notes": ["The conductivity would be 48% higher without four-phonon scattering, and unchanged in the relaxation-time approximation. The rise without four-phonon scattering is more than those collisions' share suggests, partly since it rests on modes with little other scattering, which are sampled coarsely.", "Our own correction for the longest sound waves, which phono3py's mesh samples poorly, gives 11% of the conductivity.", "The grains' walls are taken to scatter every phonon. The conductivity in grains includes 0.17 W/(m K) of tunnelling, which was calculated again with the walls' scattering added to the modes' widths. The values by axis within one grain include tunnelling.", "Tunnelling isn't calculated again for the mean values without four-phonon scattering and with one isotope of each element, but is held at 0.17 W/(m K).", "By the fitted force constants, the lowest optical mode at Γ is 42 cm⁻¹, with 49% of its kinetic energy on Bi, 34% on Se (18% on Se1 and 16% on Se2) and 13% on Sr; and the lowest mode of the waves that double the cell, at q = (0, 0, 1/2), is 30 cm⁻¹, moving the atoms mostly along a, with 50% of its kinetic energy on Bi, 26% on Sr and 18% on Se (13% on Se2). Under 40 cm⁻¹ the fit can be off by tens of cm⁻¹, and can hide a weak instability. A mode can be low because its atoms are heavy, so these shares needn't show which atom is held most loosely.", "At 300 K its phonons are strongly damped. Heat then also shifts their frequencies, which is left out, and can change the value by a third or more.", "A separate calculation of its harmonic spectrum, by frozen waves, found no imaginary mode at its own wavevectors."]}, "run_times": {"this_property": ["Drawing of randomly displaced supercells: 1 s on 4 vCPUs (AMD EPYC).", "r²SCAN single point, 96 runs: from 11 s (60 atoms, 4 k-points) to 43 s (60 atoms, 18 k-points) on 16 vCPUs, summing to 31 min.", "r²SCAN single point, 26 runs (36 atoms): from 26 s to 35 s (both of those: 2×2×2 k-mesh) on 4 vCPUs (AMD EPYC), summing to 13 min.", "r²SCAN DFPT permittivity and Born charges with their ground state (12 atoms, 96 k-points, 300-point k-mesh for the density and further k-points of its own for the field's response): 3.9 min on 16 vCPUs (AMD EPYC).", "phono3py and FourPhonon, phonon Boltzmann transport with three-phonon scattering and randomly sampled four-phonon processes, after a fit of force constants to given forces (12 atoms, 735 three-phonon q-points): 5.5 min on 16 vCPUs (AMD EPYC).", "Together these used 12 vCPU-hours."]}}